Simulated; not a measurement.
{"formula": "SrLaON", "space_group": "P4/mmm", "property": "effective masses", "method": {"name": "r²SCAN without spin–orbit coupling or phonons, as the bare bands' conductivity masses, averaged over each edge's carriers at 300 K", "program": "The DFT code and BoltzTraP2 26.3.1"}, "notes": ["A carrier's mass is the harmonic mean over directions.", "The distance to the next band is the least at one k-point, among the states within 0.1 eV of the edge."], "caution": "Some of these results are doubtful; see the notes after them.", "structure": {"cell": {"a": 3.692, "c": 5.273}, "sites": [["Sr", "1a", 0, 0, 0], ["La", "1d", 0.5, 0.5, 0.5], ["O", "1c", 0.5, 0.5, 0], ["N", "1b", 0, 0, 0.5]], "relaxed_in": "r²SCAN", "starting_structure": "a calculated one from the Open Quantum Materials Database"}, "values": {"electron_mass_mₑ": 0.4, "electron_masses_by_direction_mₑ": {"in the ab plane": 0.29, "along c": 1.6}, "electron_density_of_states_mass_mₑ": 0.51, "effective_density_of_conduction_states_at_300_K_per_cm3": 9.1e+18, "conduction_bottom_at": "Γ", "distance_to_the_next_conduction_band_eV": 2.38, "hole_mass_mₑ": 0.65, "hole_masses_by_direction_mₑ": {"in the ab plane": 0.5, "along c": 1.8}, "hole_density_of_states_mass_mₑ": 1.4, "effective_density_of_valence_states_at_300_K_per_cm3": 4.4e+19, "valence_top_at": "M", "distance_to_the_next_valence_band_eV": 0.0}, "ground_state": {"method": "r²SCAN", "program": "dft", "energy_above_hull_meV_per_atom": 41, "magnetic_order": "none"}, "notes_on_the_results": {"notes": ["Two bands meet at the valence top, to within 5 meV.", "The gap of these bands, 0.57 eV, is well under HSE06's with spin–orbit coupling, 1.02, so a light band's mass is probably too light.", "The remaining notes are on the crystal's structure and ground state.", "At its size, the gap in r²SCAN is typically 20 to 40% too narrow, by our tests, and can be under half the real one."], "on_the_method": {"known_error": "These bands' gap is far from HSE06's, which our tests don't cover, and a light band's mass can then be off by a factor of two or more."}}, "run_times": {"this_property": ["r²SCAN single point with band energies, 6 runs (4 atoms, 294 k-points): from 7 s (bands at 243 k-points) to 10 s (bands at 320 k-points) on 4 vCPUs (AMD EPYC), summing to 49 s.", "BoltzTraP2, band interpolation and Boltzmann transport (4 atoms, 5 bands, 776 irreducible k-points): 69 s on 4 vCPUs (AMD EPYC).", "Together these used 7.9 vCPU-minutes."]}}